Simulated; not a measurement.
{"material": "amorphous SiO₂/largely crystalline HfO₂ with an oxide layer of 75% Al and 25% Gd", "family": "dipole layers between amorphous silica and largely crystalline hafnia", "design": {"dopant": "Al", "codopant": "Gd", "share": 25}, "added_cations_1e14_per_cm2": {"Al": 5.44, "Gd": 1.81}, "method": "Learned potentials made this structure. NEP89 quenched the two films, and PET-MAD relaxed them, and then, with every mass set to 25 u, melted the middle of the stack at 5000 K, held it at 3200 K for 4.5 ps, cooled it to 1400 K in 9 ps and then to 100 K, and relaxed it. r²SCAN in VASP at 420 eV (PAW, Γ point, dipole correction) then relaxed it for up to 12 steps, towards 0.12 eV/Å. Atoms tagged 0 stayed where the potentials put them, and those tagged 2 moved as one body. A threshold shift is the vacuum step of a blank, which is the same stack with a layer of HfO₂, less this stack's. The learned potential is poor for open 4f shells, so it melted Y in place of Gd, and only the DFT relaxation tells the two apart. There Gd is trivalent, with its 4f electrons held in the core, so their levels are left out of the gap. Our DFT code has no PAW file of Eu, Gd or Yb with 4f in the core, so VASP calculated these cells. The undoped ones are our DFT code's.", "check_against_measurements": "This method missed its check: for six elements, differences between mean shifts were 0.32 V off, where 0.25 was allowed and predicting no change gives 0.44. That supports a large change's direction, and not its size. The other quantities are unchecked. Measured with Al alone, in other stacks: +40 mV for each 10¹⁴/cm² (Suarez-Segovia et al., IEEE Electron Device Letters), and +0.12 V for 0.56 nm of its oxide (Zheng et al., IEEE Transactions on Electron Devices, 2022). Measured with Gd alone, in other stacks: about −0.35 V from a cap of unknown dose, though +0.11 V without the gate's silicon overlayer (Caraveo-Frescas et al., Applied Physics Letters, 2012).", "limits": "There is no silicon channel, gate metal or fixed charge, and the layer was put at the interface by hand. The potentials have no explicit long-range electrostatics. PET-MAD's energies favour large dipoles more than r²SCAN's do, so it probably exaggerates differences between layers. The slab's free faces can set its gap. The melt's height is fixed by an assumed volume for each oxide, which the added thickness mostly repeats.", "note": "This is one small glass. Its step scatters from glass to glass by 0.6 to 1.2 V, depending on the layer, so only the mean of many is a prediction. A state's shares are of its weight inside VASP's PAW spheres, and another division would give other shares.", "zero_of_the_shifts": "The blank only adds HfO₂ to HfO₂, which should shift nothing, yet its vacuum step lies 0.26 ± 0.05 V from that of the stack with no layer, for an unknown cause. So the zero of these shifts is unsure by about that much, and those from the blank were mostly more negative than the measured ones. This layer's mean shift is negative from the blank and positive from the stack with no layer, so the calculation doesn't show which way it moves a threshold.", "threshold_shift_of_all_cells_V": {"mean": -0.094, "standard_error": 0.076, "cells": 127, "mean_from_the_stack_with_no_layer": 0.171}, "r2SCAN": {"vacuum_step_hafnia_less_silica_eV": -2.404, "slab_gap_eV": 2.971, "highest_filled_state_shares": {"Si": 0.0, "O": 0.99, "Hf": 0.0, "Al": 0.01, "Gd": 0.0}, "lowest_empty_state_shares": {"Si": 0.0, "O": 0.14, "Hf": 0.86, "Al": 0.0, "Gd": 0.0}, "threshold_shift_V": 0.262, "largest_force_left_eV_per_angstrom": 0.083, "dopants": {"Al": {"effective_coordination_number": 3.89, "oxygen_bond_angstrom": 1.769, "share_of_its_oxygens_on_Si": 0.53, "share_of_its_oxygens_on_Hf": 0.37}, "Gd": {"effective_coordination_number": 5.41, "oxygen_bond_angstrom": 2.341, "share_of_its_oxygens_on_Si": 0.6, "share_of_its_oxygens_on_Hf": 0.4}}, "Si_O_Si_bridges": 42, "oxygens_on_one_Si": 13, "O_O_bonds": 0}, "structure_from_the_learned_potentials": {"cell_angstrom": [10.5, 10.5, 29.0], "elements": "Si Si O O O Si O Si Si O O Si O O Si O O O O O O Si O O Si Si Si Si O O O Si O O O O Si O Si O O O O O Si O O O Si O O Si O Si O O Si O O O Si O Si O O O O O Si O Si O Hf O Hf O O O O O O O O O Hf Hf Hf Hf O O O O O O O Hf Hf Hf O O O O O Hf Hf O O O O Hf O Hf O O O Hf O Hf Hf O Hf O O Hf O O O O Hf Hf Hf O Hf O O O O O Hf O Hf O O O O O Al O Gd O O Al Al O O Gd O O O O Al Al O Al", "tags": "11010011101110000100101101000010011000100000001101111100010111110011101111111111112121212122211211222122222122221212212212121221212111212111122211111111111111111111", "positions_angstrom": [[7.949, 5.702, 13.124], [5.785, 7.575, 9.674], [6.332, 1.3, 5.332], [2.55, 4.491, 13.128], [5.314, 8.679, 8.539], [4.929, 1.329, 6.186], [4.845, 1.826, 11.49], [7.433, 4.194, 10.577], [0.458, 10.073, 14.677], [9.841, 3.925, 7.059], [5.774, 4.233, 10.642], [5.938, 1.164, 15.421], [0.689, 3.672, 11.57], [1.359, 10.039, 5.578], [8.41, 9.022, 7.526], [3.289, 8.158, 5.759], [5.456, 6.79, 6.555], [8.021, 5.43, 11.489], [3.045, 9.826, 7.771], [9.927, 9.384, 7.097], [4.514, 6.719, 10.159], [8.284, 3.799, 7.521], [2.372, 1.802, 10.602], [2.145, 10.0, 15.012], [10.483, 0.13, 6.224], [0.295, 6.988, 13.584], [7.74, 1.018, 6.106], [6.879, 6.454, 7.25], [4.402, 2.863, 6.266], [0.426, 1.409, 7.094], [7.912, 0.114, 11.44], [3.821, 6.833, 6.538], [3.861, 0.31, 5.495], [5.481, 3.564, 13.31], [8.141, 4.237, 13.874], [8.003, 7.577, 6.921], [0.567, 2.962, 7.485], [3.082, 6.84, 8.016], [0.868, 2.378, 10.575], [7.867, 2.301, 7.093], [8.279, 9.181, 9.118], [9.19, 0.723, 5.352], [6.716, 6.516, 8.869], [3.444, 5.372, 5.911], [4.472, 10.071, 8.545], [1.948, 3.514, 6.911], [3.074, 0.059, 12.459], [4.134, 10.378, 10.064], [2.856, 9.693, 6.141], [0.957, 6.344, 12.252], [7.434, 2.838, 11.539], [3.487, 5.801, 9.27], [6.686, 8.23, 10.873], [9.528, 0.048, 11.854], [8.104, 3.951, 9.112], [0.556, 2.949, 9.103], [3.469, 4.04, 6.861], [0.547, 8.537, 13.861], [7.447, 10.14, 6.888], [9.872, 9.629, 15.865], [5.785, 3.058, 11.83], [10.348, 1.184, 11.032], [1.718, 4.954, 11.84], [0.61, 1.301, 15.207], [3.98, 4.497, 8.366], [5.157, 0.792, 7.719], [2.433, 5.262, 10.386], [6.117, 7.545, 16.244], [3.574, 0.885, 11.204], [7.414, 4.981, 6.825], [8.023, 9.145, 10.698], [9.546, 8.95, 11.363], [7.768, 6.898, 19.556], [0.766, 7.931, 17.989], [7.57, 1.349, 19.54], [5.485, 2.617, 16.055], [7.667, 8.472, 18.19], [0.658, 5.257, 17.773], [2.404, 3.791, 16.11], [0.916, 10.483, 17.891], [4.336, 5.012, 18.344], [9.41, 2.571, 20.011], [2.386, 9.563, 23.66], [6.439, 0.004, 16.414], [2.384, 2.878, 22.134], [2.416, 3.984, 18.24], [5.884, 8.127, 22.14], [9.645, 9.139, 17.706], [4.134, 6.724, 21.654], [5.819, 2.647, 19.895], [9.386, 9.559, 23.664], [7.634, 9.246, 21.847], [2.384, 1.502, 23.606], [9.192, 0.205, 19.038], [3.902, 2.532, 17.962], [4.136, 0.213, 23.231], [2.406, 9.208, 18.425], [9.475, 3.803, 18.277], [2.385, 6.753, 23.609], [0.634, 9.246, 21.844], [0.637, 6.725, 21.653], [7.013, 5.545, 18.29], [0.634, 3.996, 21.841], [5.884, 2.879, 22.134], [7.636, 0.212, 23.232], [2.382, 4.311, 23.661], [7.633, 6.726, 21.653], [2.285, 5.416, 19.709], [4.133, 1.475, 21.65], [7.635, 5.462, 23.233], [0.637, 1.474, 21.648], [9.385, 2.878, 22.134], [9.505, 7.942, 19.988], [5.886, 4.307, 23.663], [5.983, 0.089, 19.251], [4.134, 5.462, 23.235], [7.636, 1.474, 21.65], [5.763, 9.097, 17.621], [0.635, 5.462, 23.232], [9.385, 6.749, 23.607], [0.66, 1.242, 19.514], [4.135, 3.997, 21.846], [2.379, 7.89, 20.028], [9.385, 8.128, 22.138], [5.855, 7.575, 19.988], [4.138, 9.249, 21.843], [9.385, 1.498, 23.603], [9.564, 3.95, 16.216], [2.386, 8.129, 22.137], [4.156, 1.24, 19.475], [0.636, 0.213, 23.23], [4.028, 7.942, 18.04], [4.038, 6.61, 19.538], [0.692, 2.688, 18.122], [5.884, 9.556, 23.668], [9.007, 6.68, 16.64], [9.385, 4.309, 23.661], [2.386, 2.642, 19.982], [5.822, 3.758, 17.726], [3.86, 10.459, 17.692], [0.582, 6.544, 19.497], [5.886, 1.497, 23.601], [7.635, 3.997, 21.844], [5.882, 6.748, 23.609], [4.022, 5.928, 15.149], [7.246, 1.825, 14.643], [3.604, 9.847, 13.944], [9.91, 0.276, 13.417], [2.665, 1.483, 16.05], [2.447, 0.094, 19.9], [4.511, 0.728, 14.752], [10.311, 5.586, 16.2], [7.289, 6.276, 16.597], [0.92, 6.014, 14.874], [6.621, 4.729, 16.052], [9.397, 2.418, 14.5], [7.675, 2.748, 18.05], [6.624, 6.356, 13.747], [4.57, 8.487, 14.027], [9.217, 6.622, 13.561], [6.564, 3.644, 14.642], [2.649, 5.016, 14.797], [9.341, 5.398, 19.563], [5.232, 7.054, 14.657]]}, "structure_after_r2SCAN": {"cell_angstrom": [10.5, 10.5, 29.0], "elements": "Si Si O O O Si O Si Si O O Si O O Si O O O O O O Si O O Si Si Si Si O O O Si O O O O Si O Si O O O O O Si O O O Si O O Si O Si O O Si O O O Si O Si O O O O O Si O Si O Hf O Hf O O O O O O O O O Hf Hf Hf Hf O O O O O O O Hf Hf Hf O O O O O Hf Hf O O O O Hf O Hf O O O Hf O Hf Hf O Hf O O Hf O O O O Hf Hf Hf O Hf O O O O O Hf O Hf O O O O O Al O Gd O O Al Al O O Gd O O O O Al Al O Al", "tags": "11010011101110000100101101000010011000100000001101111100010111110011101111111111112121212122211211222122222122221212212212121221212111212111122211111111111111111111", "positions_angstrom": [[8.179, 5.807, 13.001], [5.776, 7.572, 9.672], [6.332, 1.3, 5.332], [2.685, 4.514, 12.996], [5.314, 8.679, 8.539], [4.929, 1.329, 6.186], [4.879, 1.954, 11.414], [7.506, 4.28, 10.564], [0.764, 10.127, 14.52], [9.841, 3.925, 7.059], [5.856, 4.381, 10.69], [6.288, 1.18, 15.2], [0.701, 3.628, 11.625], [1.359, 10.039, 5.578], [8.41, 9.022, 7.526], [3.289, 8.158, 5.759], [5.456, 6.79, 6.555], [8.224, 5.51, 11.377], [3.045, 9.826, 7.771], [9.927, 9.384, 7.097], [4.493, 6.723, 10.16], [8.284, 3.799, 7.521], [2.406, 1.853, 10.569], [2.448, 9.963, 14.987], [10.483, 0.13, 6.224], [0.509, 7.087, 13.436], [7.74, 1.018, 6.106], [6.879, 6.454, 7.25], [4.402, 2.863, 6.266], [0.426, 1.409, 7.094], [7.954, 0.114, 11.436], [3.821, 6.833, 6.538], [3.861, 0.31, 5.495], [5.607, 3.592, 13.319], [8.369, 4.338, 13.721], [8.003, 7.577, 6.921], [0.567, 2.962, 7.485], [3.082, 6.84, 8.016], [0.886, 2.369, 10.552], [7.867, 2.301, 7.093], [8.279, 9.181, 9.118], [9.19, 0.723, 5.352], [6.716, 6.516, 8.869], [3.444, 5.372, 5.911], [4.472, 10.071, 8.545], [1.948, 3.514, 6.911], [3.148, 0.194, 12.465], [4.161, 10.419, 10.065], [2.856, 9.693, 6.141], [1.061, 6.36, 12.103], [7.495, 2.91, 11.512], [3.491, 5.803, 9.244], [6.679, 8.236, 10.87], [9.576, 0.01, 11.808], [8.104, 3.951, 9.112], [0.556, 2.949, 9.103], [3.469, 4.04, 6.861], [0.858, 8.628, 13.64], [7.447, 10.14, 6.888], [10.186, 9.662, 15.7], [5.849, 3.146, 11.807], [10.378, 1.165, 10.983], [1.769, 4.935, 11.754], [0.974, 1.348, 14.897], [3.98, 4.497, 8.366], [5.157, 0.792, 7.719], [2.411, 5.191, 10.285], [6.4, 7.605, 16.036], [3.629, 0.973, 11.166], [7.414, 4.981, 6.825], [8.019, 9.139, 10.69], [9.555, 8.914, 11.334], [8.094, 6.939, 19.278], [1.094, 7.965, 17.717], [7.909, 1.399, 19.264], [5.85, 2.595, 15.924], [7.98, 8.535, 17.968], [0.968, 5.293, 17.535], [2.726, 3.904, 15.908], [1.201, 10.514, 17.687], [4.633, 5.058, 18.102], [9.753, 2.618, 19.74], [2.72, 9.577, 23.366], [6.796, 0.01, 16.174], [2.718, 2.893, 21.84], [2.734, 4.045, 18.005], [6.217, 8.142, 21.846], [9.963, 9.183, 17.529], [4.468, 6.738, 21.36], [6.146, 2.707, 19.623], [9.72, 9.573, 23.371], [7.968, 9.26, 21.553], [2.717, 1.517, 23.313], [9.502, 0.261, 18.816], [4.2, 2.59, 17.735], [4.47, 0.228, 22.938], [2.728, 9.259, 18.119], [9.812, 3.838, 18.014], [2.718, 6.767, 23.316], [0.968, 9.26, 21.55], [0.971, 6.739, 21.359], [7.248, 5.593, 18.101], [0.968, 4.01, 21.548], [6.218, 2.894, 21.841], [7.969, 0.226, 22.939], [2.716, 4.325, 23.367], [7.967, 6.74, 21.36], [2.606, 5.483, 19.445], [4.467, 1.489, 21.357], [7.969, 5.477, 22.939], [0.971, 1.488, 21.355], [9.719, 2.893, 21.84], [9.844, 7.982, 19.703], [6.22, 4.322, 23.37], [6.316, 0.17, 18.996], [4.468, 5.477, 22.941], [7.97, 1.489, 21.356], [6.086, 9.148, 17.395], [0.969, 5.476, 22.938], [9.719, 6.764, 23.313], [0.996, 1.294, 19.247], [4.469, 4.011, 21.552], [2.707, 7.946, 19.74], [9.719, 8.143, 21.844], [6.177, 7.634, 19.723], [4.472, 9.263, 21.549], [9.718, 1.513, 23.309], [9.908, 3.968, 15.96], [2.72, 8.143, 21.843], [4.479, 1.267, 19.201], [0.969, 0.228, 22.936], [4.354, 7.999, 17.781], [4.358, 6.67, 19.255], [1.026, 2.729, 17.859], [6.218, 9.571, 23.375], [9.256, 6.658, 16.512], [9.719, 4.323, 23.368], [2.697, 2.68, 19.726], [6.128, 3.787, 17.557], [4.218, 10.511, 17.454], [0.908, 6.59, 19.212], [6.22, 1.511, 23.308], [7.969, 4.011, 21.55], [6.216, 6.762, 23.316], [4.218, 6.111, 14.918], [7.569, 1.889, 14.416], [3.85, 9.894, 13.829], [10.048, 0.261, 13.335], [3.039, 1.592, 15.795], [2.786, 0.136, 19.61], [4.838, 0.766, 14.555], [10.579, 5.631, 15.992], [7.531, 6.311, 16.391], [1.178, 6.129, 14.705], [6.862, 4.772, 15.878], [9.744, 2.518, 14.122], [8.016, 2.817, 17.812], [6.845, 6.446, 13.584], [4.889, 8.596, 13.778], [9.427, 6.739, 13.491], [6.85, 3.666, 14.505], [2.892, 5.136, 14.615], [9.659, 5.443, 19.286], [5.485, 7.166, 14.46]]}, "run_times": ["melt and quench of 2 cells with the learned potential PET-MAD, 64 runs (164 atoms): 2,095 to 5,584 s each on 4 vCPUs (AMD EPYC, Intel Xeon).", "r²SCAN relaxation in VASP, 128 runs (164 atoms): 663 to 18,390 s each on 16 vCPUs (AMD EPYC, Intel Xeon).", "HSE06 single point in VASP, 4 runs (164 atoms): 1,049 to 1,639 s each on 16 vCPUs (AMD EPYC, Intel Xeon)."]}